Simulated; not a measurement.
{"formula": "InSe", "space_group": "Pnnm", "property": "band gap", "method": {"name": "HSE06, without phonons or spin–orbit coupling, but for the values that name the coupling", "program": "dft", "known_error": "In our tests on 150 semiconductors to which it gave 1 to 4 eV, HSE06 missed the measured gap by 0.3 eV on average, and was up to about 1 eV too narrow in ionic ones."}, "notes": ["HSE06's band edges were sought on its k-mesh, at points where the ground state's bands lie at or near their edges, and where its own levels pointed to a narrower gap. So a place that symmetry doesn't fix is usually taken from those bands, and is only rough.", "Coordinates of k are in the reciprocal axes of the conventional cell."], "caution": "The crystal's structure or ground state is in some doubt; see the notes after the results.", "values": {"band_gap_eV": 1.17, "gap_type": "indirect", "valence_top_at": "near k = (0.38, 0, 0)", "conduction_bottom_at": "near k = (0, 0.29, 0)", "least_direct_gap_eV": 1.86, "least_direct_gap_at": "near k = (0.38, 0, 0)", "band_gap_with_spin_orbit_eV": 1.17}, "measured": ["Measured on InSe (phase not stated): band gap 1.2 eV (direct, bulk).", "Measured on InSe (phase not stated): band gap 1.23 eV (single crystal, 298 K, indirect).", "Measured on InSe (phase not stated): band gap 1.2 eV (approximate).", "Measured on InSe (rhombohedral, R3m): smallest direct gap 1.35 eV.", "Measured on InSe (layered): smallest direct gap 1.42 eV (optical)."], "structure": {"cell": {"a": 4.604, "b": 11.074, "c": 4.125}, "sites": [["In", "4g", 0.114, 0.1176, 0], ["Se", "4g", 0.016, 0.6497, 0]], "relaxed_in": "r²SCAN+rVV10", "starting_structure": "a calculated one from the Alexandria database"}, "ground_state": {"method": "r²SCAN+rVV10", "program": "dft", "energy_above_hull_meV_per_atom": 16, "band_gap_eV": 0.88, "magnetic_order": "none"}, "notes_on_the_results": {"notes": ["Spin–orbit coupling doesn't change the gap in r²SCAN on this structure, and so is taken not to change HSE06's.", "The remaining notes are on the crystal's structure and ground state.", "The crystal lies 16 meV per atom above another structure of this formula, one from the Materials Project in space group R3m."]}, "run_times": {"this_property": ["HSE06 single point with band energies (8 atoms, 72 k-points, bands at 8 k-points): 30 s on 16 vCPUs (AMD EPYC).", "r²SCAN single point, 2 runs (8 atoms): 12 s (48 k-points) and 15 s (192 k-points) on 4 vCPUs (AMD EPYC).", "r²SCAN single point with band energies, 4 runs (8 atoms, 48 k-points): from 11 s (bands at 25 k-points) to 25 s (bands at 86 k-points) on 4 vCPUs (AMD EPYC), summing to 64 s.", "r²SCAN+SOC single point with band energies (8 atoms, 48 k-points, with a search for the band edges over many further k-points): 12 s on 16 vCPUs (AMD EPYC).", "Together these used 17 vCPU-minutes.", "Of these, the runs added for a study of the band edges with spin–orbit coupling (methods run: r²SCAN, r²SCAN+SOC) used 9.3 vCPU-minutes.", "A calculation may also rest on runs that weren't added for it."]}}